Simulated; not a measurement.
{"formula": "LiTa3O8", "space_group": "C2/c", "property": "barrier to an ion's migration", "of": {"ion": "Li", "charge": 1, "mechanism": "interstitial", "path": "the easiest"}, "method": {"name": "HSE06 in a supercell, on paths from nudged elastic bands in the learned potential PET-MAD", "program": "The DFT code, with UPET 0.3.1 and ASE 3.30 for the paths", "known_error": "In our tests on 21 barriers of charged defects in insulators, nearly all of them vacancies, HSE06 missed the measured one by 0.16 eV on average and was too low in 17, where r²SCAN missed by 0.13 eV."}, "notes": ["The barrier is the least energy, above the lowest form of one isolated interstitial, at which the hops that were found join into an endless path. The energy to make the interstitial, its binding to other defects, and zero-point motion are left out.", "The supercell has 48 atoms and repeats every 9.0 Å, with the crystal's lattice held. The interstitial is made by adding Li⁺, against a uniform background charge, so no polaron goes with it. The lattice is r²SCAN's, and HSE06's own could give another barrier. The potential has no notion of charge, so its own energies may be those of another charge.", "The potential's own values and the hops' lengths come from structures that the learned potential PET-MAD relaxed and DFT didn't. The potential was trained on r²SCAN, and has no notion of charge.", "HSE06 samples the supercell's whole zone with one special k-point.", "Within one search, any second potential only recalculates the energies, with no atom moved, and its figures aren't given here.", "Fixed settings of the search for hops, unless a run says otherwise: BFGS relaxes the defect's forms to 0.015 eV/Å or for 150 steps, whichever comes first. A band starts with 5 to 9 images between its ends, and has springs of 1 eV/Å² and the improved tangent. FIRE moves it to 0.3 eV/Å or for 25 steps, and then, with its top image climbing and looser limits for the others, to 0.04 eV/Å or for 80 steps. A band that passes a resting place is split there. A top image that hasn't settled is then moved on its own, by BFGS. A hop is given up if its ends relax to other places, if over 0.12 eV/Å is left on its top image, or if an atom jumps over 2.2 Å between images. In a larger cell BFGS relaxes each form and saddle to 0.01 eV/Å or for 110 steps, with a saddle kept from moving along its band. Any band still running 120 minutes into the search is stopped, and so is any relaxation at 180 minutes.", "Fixed settings of DFT's correction of a hop: it takes up to 10 quasi-Newton steps, which start from the potential's force constants and move no atom over 0.2 Å. They end once the next is predicted to change the energy by under 0.02 eV, or 0.06 after the last that is allowed, and that change is added. A saddle whose first forces reach 0.15 eV/Å (rms) is also tested by a step off it, if any step is left. HSE06 takes its own such steps after the semilocal functional's, from that one's geometry and force constants wherever it has settled the cell.", "The values leave out spin–orbit coupling.", "The remaining notes are on the crystal's structure and ground state.", "In a wide-gap oxide of Ti, V, Nb, Ta, Mo or W, the gap in r²SCAN is typically 0 to 15% below the measured edge of absorption, by our tests."], "caution": "Some of these results are doubtful; see the notes after them.", "structure": {"cell": {"a": 9.429, "b": 11.565, "c": 5.045, "beta": 90.95}, "sites": [["Li", "4e", 0, 0.1571, 0.25], ["Ta", "4e", 0, 0.6692, 0.25], ["Ta", "8f", 0.2406, 0.0868, 0.7463], ["O", "8f", 0.1167, 0.197, 0.6048], ["O", "8f", 0.1166, 0.3219, 0.0754], ["O", "8f", 0.1325, 0.4365, 0.5817], ["O", "8f", 0.1461, 0.0491, 0.0639]], "relaxed_in": "r²SCAN", "starting_structure": "a calculated one from the Materials Project"}, "values": {"barrier_eV": 0.47, "path_crosses_the_crystal": "along c", "hops_calculated_in_DFT": [{"between": "form B and form D", "length_Å": 1.1, "saddle_above_the_lowest_form_eV": 0.24}, {"between": "form B and form B", "length_Å": 2.61, "direction": "in the bc plane", "saddle_above_the_lowest_form_eV": 0.47}, {"between": "form B and form D", "length_Å": 1.93, "saddle_above_the_lowest_form_eV": 0.47}], "energy_above_the_lowest_form_eV": {"form A": 0.0, "form B": 0.09, "form D": 0.24, "form C": 0.27}, "neighbours_of_the_moving_ion": {"at_the_limiting_saddle": "3 O at 1.71 to 1.91 Å and 1 Li at 2.33 Å", "nearest_other_atom_there": "Ta at 2.60 Å", "nearest_O_there_had_they_not_moved": "1.57 to 2.00 Å"}, "by_the_learned_potential_alone": {"barrier_without_size_correction_eV": null, "energies_along_the_limiting_hop_without_size_correction_eV": [0.09, 0.15, 0.28, 0.43, 0.49, 0.37, 0.27], "limiting_hop_bows_by_Å": 0.1}}, "ground_state": {"method": "r²SCAN", "program": "dft", "energy_above_hull_meV_per_atom": 0, "magnetic_order": "none"}, "notes_on_the_results": {"notes": ["As the potential relaxes it in this supercell, without DFT, the interstitial can rest in several forms. Form A is at (0.28, 0.69, 0.25), with 6 O at 1.94 to 2.21 Å and 5 Ta at 2.74 to 3.19 Å. Form B, which is 0.09 eV higher, is at (0.50, 0.47, 0.25), with 4 O at 1.89 to 2.04 Å, 2 more O at 2.30 Å and 2 Ta at 2.56 Å. Form C, which is 0.25 eV higher, is at (0.50, 0.06, 0.75), with 6 O at 1.93 to 2.04 Å and 5 Ta at 2.60 to 2.87 Å. Form D, which is 0.28 eV higher, is at (0.03, 0.04, 0.37), with 3 O at 1.77 to 1.89 Å, 1 more O at 2.10 Å and 1 Li at 2.18 Å.", "The barrier isn't corrected for the strain between the defect and its periodic copies, which is often worth 0.1 eV. The potential's correction, from a cell of 288 atoms (15.3 Å), wasn't applied, since its energies, on structures that it relaxed and DFT didn't, shift there against each other by up to 0.25 eV, which is more than strain would explain, so the cell's size may matter more than usual.", "For comparison, r²SCAN by the DFT code puts the limiting saddle 0.49 eV above the same form of the interstitial, in the same supercell, where HSE06 has 0.47.", "On the interstitial as r²SCAN had relaxed it, HSE06 found forces of 0.12 eV/Å (rms), and took 1 step, which moved atoms by up to 0.05 Å. On the saddle as r²SCAN had relaxed it, HSE06 found forces of 0.12 eV/Å (rms), and took 1 step, which moved atoms by up to 0.04 Å.", "HSE06's barrier was sought only for the easiest path. In the semilocal functional, the easiest path takes 0.49 eV, and joining hops into one network in all three directions takes 1.13 eV, by a calculation that rests partly on structures which only the potential relaxed.", "The potential's own barrier has no value, since the interstitial's forms shift against each other by 0.25 eV between supercells of 48 and 288 atoms. Taken as they stand, its energies give 0.49 eV in this supercell.", "The search follows a limited number of forms and hops, and can miss a lower path. Of 29 candidate hops, 22 were followed to a saddle, and 8 of those proved to be several hops in a row.", "The remaining notes are on the crystal's structure and ground state.", "Learned potentials relaxed some other structures of this formula and put them higher, and DFT didn't calculate them, so one may still be lower."]}, "run_times": {"this_property": ["HSE06 single point, 15 runs: from 12 s to 23 s (both of those: 49 atoms, 1 k-point, charged cell) on 16 vCPUs (AMD EPYC), summing to 4.5 min.", "r²SCAN single point, 15 runs: from 6 s to 9 s (both of those: 49 atoms, 1 k-point, charged cell) on 4 vCPUs (AMD EPYC), summing to 97 s.", "The learned potential PET-MAD, relaxations and nudged elastic bands for an interstitial's hops (49 atoms, at least 22 paths, minima and saddles relaxed again with 289 atoms): 49 min on 16 vCPUs (AMD EPYC).", "The learned potential PET-MAD, finite-difference Hessian to precondition DFT's steps, 7 runs (49 atoms): 25 to 48 s each on 4 vCPUs, summing to 4.8 min.", "Together these used 15 vCPU-hours."]}}